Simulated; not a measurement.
{"formula": "Ca2Pt6GeP", "space_group": "Pmmn", "property": "electric field gradients and quadrupole couplings", "method": {"name": "r²SCAN", "program": "dft", "known_error": "In our tests on 74 crystals, 83 quadrupole couplings of various elements lay typically 10% from the measured ones, and within 25% four times in five, though small ones can be far off."}, "notes": ["The gradients are for atoms at rest. Vzz is the tensor's principal value of largest size. A coupling is the size of eQVzz/h, for the isotope's tabulated quadrupole moment Q (Stone, IAEA, INDC(NDS)-0833, 2021). A site's number counts its element's sites in the structure's order.", "Spin–orbit coupling is left out, which can move the gradients at and beside Pt. In our tests it moved some heavy elements' by next to nothing, and Bi's in Bi₂Se₃ by over half."], "caution": "Some of these results are doubtful; see the notes after them.", "values": {"sites": {"Ca": {"Vzz_1e21_V_per_m2": 0.7, "asymmetry": 0.45, "Vzz_axis": "at 73° to its shortest bond (to Pt)", "isotope": "43Ca", "quadrupole_coupling_size_MHz": 0.69, "highest_NQR_line_MHz": 0.145}, "Pt1": {"Vzz_1e21_V_per_m2": null}, "Pt2": {"Vzz_1e21_V_per_m2": null}, "Pt3": {"Vzz_1e21_V_per_m2": null}, "Ge": {"Vzz_1e21_V_per_m2": -6.72, "asymmetry": 0.35, "isotope": "73Ge", "quadrupole_coupling_size_MHz": 31.8, "highest_NQR_line_MHz": 5.26}, "P": {"Vzz_1e21_V_per_m2": -0.63, "asymmetry": 0.87}}}, "structure": {"origin_choice": 2, "cell": {"a": 5.558, "b": 8.513, "c": 8.039}, "sites": [["Ca", "4e", 0.25, 0.5142, 0.2235], ["Pt", "4e", 0.25, 0.5029, 0.6186], ["Pt", "4f", 0.0019, 0.25, 0.5043], ["Pt", "4f", 0.0052, 0.25, 0.0287], ["Ge", "2a", 0.25, 0.25, 0.7729], ["P", "2b", 0.25, 0.75, 0.7477]], "relaxed_in": "r²SCAN", "starting_structure": "a calculated one from the Alexandria database"}, "ground_state": {"method": "r²SCAN", "program": "dft", "energy_above_hull_meV_per_atom": 60, "magnetic_order": "none"}, "notes_on_the_results": {"notes": ["In 10²¹ V/m², Vzz comes out as −21.3 (asymmetry 0.39) at Pt1, +15.8 (asymmetry 0.13) at Pt2 and −27.5 (asymmetry 0.79) at Pt3. That isn't given as a value, since it's what is left of large parts that cancel, on which our codes have disagreed.", "At Ge and P, a coarser mesh of k-points may change the gradient by up to a quarter, or by 0.04 × 10²¹ V/m² where it is small.", "Where the asymmetry is near 1, Vzz's sign and axis say little."]}, "run_times": {"this_property": ["r²SCAN single point with electric field gradients, 2 runs (20 atoms): 28 s (250 k-points) and 45 s (480 k-points) on 16 vCPUs (Intel Xeon)."]}}